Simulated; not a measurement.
{"formula": "SrCaMgSbAs", "space_group": "Cmc2_1", "property": "point defect", "of": {"defect": "Li on Sr's site"}, "method": {"name": "DD-RSH-CAM supercell at one k-point, with the atoms held where r²SCAN+rVV10 left them after a search in PBEsol, and corrected for its size", "program": "VASP 6.6.1, with our DFT code for the band gap and the permittivities, and pydefect 0.10.1 for the correction", "known_error": "Four deep acceptors' levels were 0.4 to 1.2 eV deeper than measured."}, "notes": ["Charges from +1 to −1 were calculated, in a supercell of 50 atoms whose images lie 11.7 Å apart. There, at one mean-value k-point, away from Γ, VASP relaxed eight defect structures with PBEsol, and then, with r²SCAN+rVV10, the best at each charge that the defect held. A relaxation stops, often at its first step in the second functional, once it is predicted to gain under 4 meV more in the first or 8 meV in the second, and that gain is counted. One that runs out of steps may have up to 50 meV left. The size correction (after Kumagai and Oba) uses a static permittivity of 13.5 to 15.1 by axis.", "Only the nearest neighbours are listed, so longer bonds may be left out.", "A shallow level's depth isn't the hybrid's own, since the model takes its mass and permittivity from the study in r²SCAN.", "The remaining notes are on the crystal's structure and ground state.", "The gap in r²SCAN+rVV10 is typically 20 to 30% too narrow, by our tests.", "With spin–orbit coupling a gap in r²SCAN+rVV10 is usually too narrow, so it needn't be nearer the real one than the gap without."], "caution": "Some of these results are doubtful; see the notes after them.", "structure": {"cell": {"a": 4.494, "b": 17.094, "c": 7.605}, "sites": [["Sr", "4a", 0, 0.2106, 0], ["Ca", "4a", 0, 0.0344, 0.3557], ["Mg", "4a", 0, 0.4036, 0.1879], ["Sb", "4a", 0, 0.4348, 0.5639], ["As", "4a", 0, 0.1676, 0.5975]], "relaxed_in": "r²SCAN+rVV10", "starting_structure": "a calculated one from the Open Quantum Materials Database"}, "values": {"host_band_gap_eV": 1.7, "stable_charges": [0, -1], "transition_levels": [{"charges": "0/-1", "above_valence_band_eV": 0.05, "below_conduction_band_eV": 1.65, "kind": "shallow acceptor"}]}, "ground_state": {"method": "r²SCAN+rVV10", "program": "our DFT code", "energy_above_hull_meV_per_atom": 0, "magnetic_order": "none"}, "notes_on_the_results": {"notes": ["VASP then ran DD-RSH-CAM on two of the defect's structures and on the perfect cell, with the atoms held. Those are the states that were stable in r²SCAN or might become so, and the hybrid hasn't tested any other charge. The valence-band top is the perfect cell's highest level, moved by r²SCAN's step from its k-point to the true top, and the gap of 1.7 eV is DD-RSH-CAM's by our DFT code. These values leave out spin–orbit coupling, which narrows the ground state's gap by 0.14 eV. DD-RSH-CAM's share of exact exchange falls from 100% at short range to 12% at long range, which is the inverse of the crystal's electronic permittivity, and is half way between at 0.4 Å.", "As the Fermi level rises through the gap, the defect's charge goes from 0 to −1. (0/−1) is shallow: no deeper state of its hole was found, and a hydrogen-like model with a calculated band mass of 0.78 free-electron masses binds it by roughly 0.052 eV. No positive state was found to be stable in the gap.", "Counting from the valence-band top, the study from r²SCAN+rVV10's energies, in HSE06's gap of 1.6 eV, has (0/−1) shallow, about 0.052 eV from the valence-band top by a hydrogen-like model.", "At a charge of −1, it has 3 As at 2.80 to 3.19 Å, 2 Sb at 3.43 Å and 3 Mg at 3.57 to 3.61 Å, where Sr had 3 As at 3.15 Å, 2 Sb at 3.39 Å and 3 Mg at 3.59 to 3.81 Å, and lies 0.3 Å off the site.", "In DD-RSH-CAM some of the charge is in a band at a charge of 0, so that state is left out.", "These further numbers aren't settled. A state at a charge of 0 isn't counted, since some of the charge is in a band. If it is counted, then by DD-RSH-CAM's own states, at 0 and −1, (0/−1) lies 0.25 eV above the valence-band top. The energy of so spread a hole depends on the cell. At its one k-point, the perfect crystal's highest filled level lies 0.11 eV below the valence-band top, and the hole gains up to 0.20 eV by exchange with itself."]}, "run_times": {"this_property": ["Our DFT code, r²SCAN DFPT permittivity and Born charges with their ground state (10 atoms, 80 k-points, further k-points of its own for the field's response): 65 s on 16 vCPUs (AMD EPYC).", "Our DFT code, RPA@r²SCAN dielectric matrix at one q-point with its ground state (10 atoms, 3 k-points, 1,218 empty bands, 150 eV screening cutoff): 81 s on 16 vCPUs (AMD EPYC).", "Our DFT code, DD-RSH-CAM single point (10 atoms, 48 k-points): 73 s on 16 vCPUs (Intel Xeon).", "Our DFT code, DD-RSH-CAM's screened stand-in single point with band energies (10 atoms, 48 k-points, bands at 1 k-point): 99 s on 16 vCPUs (Intel Xeon).", "Our DFT code, r²SCAN single point, 2 runs (10 atoms): 16 s (45 k-points) and 40 s (160 k-points) on 4 vCPUs (Intel Xeon).", "Our DFT code, r²SCAN single point with band energies, 2 runs (10 atoms, 45 k-points): 20 s (bands at 8 k-points) and 54 s (bands at 62 k-points) on 4 vCPUs (Intel Xeon).", "Our DFT code, HSE06 single point with band energies (10 atoms, 48 k-points, bands at 1 k-point): 2.4 min on 16 vCPUs (Intel Xeon).", "Our DFT code, r²SCAN single point with band energies (10 atoms, 80 k-points, bands at 4 k-points): 21 s on 4 vCPUs (Intel Xeon).", "Our DFT code, r²SCAN DFPT Γ-point phonons, permittivity and Born charges with their ground state (10 atoms, 80 k-points, further k-points of its own for the field's response): 56 s on 16 vCPUs (AMD EPYC).", "pydefect, finite-size charge corrections, 8 runs: 2 to 3 s each on 4 vCPUs, summing to 17 s.", "Its runs, timed or not, include those on the perfect crystal, and the semilocal search for the defect's structures."]}}